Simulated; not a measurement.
{"formula": "Ga2BiSb", "space_group": "I-42d", "property": "band gap", "method": {"name": "HSE06, without phonons or spin–orbit coupling, but for the values that name the coupling", "program": "dft", "known_error": "In our tests HSE06 closed several narrow gaps, of up to 0.3 eV, and an optical one of 0.75 eV. A zero can also be false where the real crystal has a lower symmetry."}, "caution": "The crystal's structure or ground state is in some doubt; see the notes after the results.", "values": {"band_gap_eV": 0.0, "band_gap_with_spin_orbit_eV": 0.0}, "structure": {"cell": {"a": 6.214, "c": 12.401}, "sites": [["Ga", "8d", 0.2604, 0.25, 0.125], ["Bi", "4a", 0, 0, 0], ["Sb", "4b", 0, 0, 0.5]], "relaxed_in": "r²SCAN+rVV10", "starting_structure": "a calculated one from the Alexandria database"}, "ground_state": {"method": "r²SCAN+rVV10", "program": "dft", "energy_above_hull_meV_per_atom": 6, "band_gap_eV": 0.0, "band_gap_with_spin_orbit_eV": 0.0, "magnetic_order": "none"}, "notes_on_the_results": {"notes": ["The bands touch, cross or nearly do, so any gap is under 0.05 eV.", "The band edges aren't followed once the gap has closed, so how far the bands overlap or have crossed is unknown.", "When HSE06 is made self-consistent with spin–orbit coupling, any gap is still under 0.05 eV.", "The remaining notes are on the crystal's structure and ground state.", "The ground state's bands, in r²SCAN+rVV10, touch or overlap only slightly, and that functional can close a real gap."]}, "run_times": {"this_property": ["HSE06 single point with band energies (8 atoms, 75 k-points, bands at 2 k-points): 78 s on 16 vCPUs (AMD EPYC).", "HSE06+SOC single point with band energies (8 atoms, 75 k-points, bands at 2 k-points): 4.1 min on 32 vCPUs (AMD EPYC).", "Together these used 2.5 vCPU-hours."]}}